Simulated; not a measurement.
{"formula": "Nb9MoO25", "space_group": "C2", "property": "Bader charges", "method": {"name": "r²SCAN+U (U = 2.7 eV on Mo), with Bader's analysis of the density", "program": "our DFT code", "known_error": "In our tests on over 100 crystals, our DFT code's and VASP's mean charges of an element differed by 0.01 e in the median, and by about 0.3 e at most, in perchlorates, where our DFT code's match a calculation with all the electrons."}, "notes": ["Sites are numbered by element in the order of the structure's list, and are given only where an element's atoms differ by 0.05 e or more.", "A Bader charge is not an oxidation state: in a salt it's usually smaller, and in an alloy it also counts how the atoms share the space.", "Our own script averages the atoms' charges, and gives any maximum of the density on a bond between two like atoms of a non-metal or metalloid to those atoms.", "Electrons between the atoms, as in an electride, count as an atom's unless the density has a maximum there.", "The remaining notes are on the crystal's structure and ground state.", "r²SCAN+U can choose the wrong magnetic order, or give one to a crystal that really has none."], "caution": "The crystal's structure or ground state is in some doubt; see the notes after the results.", "structure": {"cell": {"a": 22.481, "b": 3.821, "c": 15.897, "beta": 135}, "sites": [["Nb", "2a", 0, 0, 0], ["Nb", "4c", 0.0971, 0.9725, 0.3181], ["Nb", "4c", 0.124, 0.9639, 0.807], ["Nb", "4c", 0.183, 0.476, 0.559], ["Nb", "4c", 0.2209, 0.9678, 0.1238], ["Mo", "2b", 0, 0.2199, 0.5], ["O", "2a", 0, 0.479, 0], ["O", "4c", 0.0154, 0.9693, 0.7365], ["O", "4c", 0.0498, 0.9753, 0.1672], ["O", "4c", 0.0568, 0.4707, 0.4827], ["O", "4c", 0.074, 0.9693, 0.6308], ["O", "4c", 0.1112, 0.472, 0.3634], ["O", "4c", 0.1173, 0.9722, 0.0675], ["O", "4c", 0.1484, 0.4675, 0.8072], ["O", "4c", 0.1588, 0.9724, 0.5104], ["O", "4c", 0.1768, 0.9683, 0.9636], ["O", "4c", 0.2132, 0.9711, 0.39], ["O", "4c", 0.2211, 0.4701, 0.7057], ["O", "4c", 0.2478, 0.9681, 0.859]], "relaxed_in": "r²SCAN+U (U = 2.7 eV on Mo)", "starting_structure": "a guess, made by putting other elements into another crystal's structure, and relaxing or resizing it with learned potentials"}, "values": {"mean_charges_e": {"Nb": 2.87, "Mo": 2.81, "O": -1.14}, "charges_of_unlike_sites_e": {"O1": -1.12, "O2": -1.12, "O3": -1.1, "O4": -1.06, "O5": -1.06, "O6": -1.22, "O7": -1.1, "O8": -1.24, "O9": -1.24, "O10": -1.13, "O11": -1.13, "O12": -1.12, "O13": -1.22}, "mean_basin_volumes_Å3": {"Nb": 9.5, "Mo": 10.3, "O": 15.1}}, "ground_state": {"method": "r²SCAN+U", "program": "our DFT code", "energy_above_hull_meV_per_atom": 15, "magnetic_order": "ferromagnetic"}, "notes_on_the_results": {"notes": ["The basins leave out 2% of the cell, where the density is under 0.001 electrons per bohr³.", "The remaining notes are on the crystal's structure and ground state.", "The ground state's Fermi level lies about 0.2 eV above a gap of about 2.7 eV, with 1 electron between them for every 35 atoms. A functional without exact exchange, or a high symmetry, can spread out a carrier that the real crystal traps.", "The crystal comes out as a metal with its U, which suits insulators: a U favours moments, and an order of charges or orbitals that would open a gap can be missed."]}, "run_times": {"this_property": ["Our DFT code, r²SCAN+U single point with Bader charges (35 atoms, 240 k-points, spin-polarised): 5.2 min on 16 vCPUs (AMD EPYC)."]}}